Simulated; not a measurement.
{"formula": "Ag2Au8Ge", "space_group": "P4/mmm", "property": "optical response and colour of a metal", "method": {"name": "r²SCAN", "program": "dft", "known_error": "In our tests on 21 metals, its reflectance near 633 nm missed the measured one by 4 percentage points in the median, but by 19 to 28 in copper, TiN and AuAl₂, and in an earlier test by 38 in VN."}, "notes": ["The spectrum is that of independent particles, without local fields or spin–orbit coupling. The free electrons' damping isn't calculated, but taken as 0.1 eV. The transitions between bands are smeared by 0.1 eV, and their lifetimes, which would smooth peaks and dips, are left out.", "A reflectance is a flat surface's at normal incidence, and the colour is that of its mirror reflection in daylight. They and ε are means over polarisations. The film is free-standing and has that mean ε, and the sunlight is AM1.5G. The sphere is far smaller than the wavelength, and a value for a range is a mean over photon energy.", "r²SCAN puts the filled d bands of Au too high, so any transitions from them begin too low, in a true metal by some tenths of an eV.", "The lowest plasmon is taken as the first energy at which ε₁ rises through zero with an ε₂ under 2, or under 5 if that zero is sharp."], "structure": {"cell": {"a": 4.149, "c": 11.49}, "sites": [["Ag", "2g", 0, 0, 0.3228], ["Au", "2e", 0, 0.5, 0.5], ["Au", "2h", 0.5, 0.5, 0.3241], ["Au", "4i", 0, 0.5, 0.1429], ["Ge", "1a", 0, 0, 0]], "relaxed_in": "r²SCAN", "starting_structure": "a calculated one from the Alexandria database"}, "values": {"unscreened_plasma_energy_of_free_electrons_eV": 7.25, "least_unscreened_plasma_energy_over_polarisations_eV": 7.03, "polarisation_of_plasmon_and_onset": "none, as they are those of the mean ε", "lowest_plasmon_eV": null, "interband_onset_eV": null, "reflectance_percent": {"450 nm": 52, "550 nm": 70, "633 nm": 84, "650 nm": 85}, "permittivity_at_633_nm": {"ε1": -15, "ε2": 5.9}, "interband_ε2": {"0.5 eV": 80, "0.75 eV": 45, "1 eV": 28, "1.25 eV": 17, "1.5 eV": 9.3, "2 eV": 5.0, "3 eV": 6.9, "5 eV": 4.7}, "plasmonic_quality_−ε1/ε2_at_633_nm": 2.5, "colour_CIELAB": {"L*": 87, "a*": 5, "b*": 16, "C*": 17}, "sunlight_absorbed_by_an_opaque_piece_percent": 21, "daylight_through_a_10_nm_film_percent": 47, "width_of_hyperbolic_range_eV": 0.0, "absorption_of_a_small_sphere_in_water_um2_per_um3": {"400 to 700 nm": 29, "700 to 1350 nm": 1.6}, "mean_interband_ε2_from_800_to_2500_nm": 32}, "ground_state": {"method": "r²SCAN", "program": "dft", "energy_above_hull_meV_per_atom": 47, "magnetic_order": "none"}, "notes_on_the_results": {"notes": ["The free electrons' plasma energy is 7.25 eV (7.4 across c and 7.0 along c). The mean ε₁ first rises through zero at 5.62 eV, but with an ε₂ of 4.3 that is too damped to count as a plasmon. With such a loss a zero counts only if its width is under a fifth of its energy, and this one's width is 5.26 eV. The mean ε has no plasmon up to 24 eV.", "Up to 8 eV, the mean ε₂ of the transitions between bands has a local peak of 7.5 at 2.8 eV. It is already over 1 at 0.3 eV, the lowest energy that is looked at, so no onset is given.", "The absorption of a small sphere of it in water has no strong, clear peak between 0.5 and 5 eV, but rises to 79 μm² per μm³ by 5 eV. The sphere's plasmon needs ε₁ near −3.5 and a small ε₂.", "From 7.53 eV to 7.80 eV, ε₁ is negative for one polarisation and positive for another, and that is the widest of several such stretches. But to count as hyperbolic it has to be larger in size than ε₂ in both, and no such range is 0.05 eV wide. Within that stretch it comes nearest at 7.64 eV, where ε is 0.22 + 3.6i across c and −0.02 + 3.5i along c."]}, "run_times": {"this_property": ["r²SCAN single point with independent-particle optics (11 atoms, 288 k-points, 166 bands, k·p interpolation between the k-points): 3.7 min on 4 vCPUs (Intel Xeon)."]}}